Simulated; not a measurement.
{"formula": "Li2(BH4)(NH2)", "space_group": "R-3", "property": "dielectric response", "method": {"name": "r²SCAN perturbation theory, at 0 K", "program": "dft"}, "notes": ["Harmonic stretches of bonds to H lie several per cent above the real ones.", "Any group that turns in the real crystal, and would add to the static permittivity, is held here in one orientation.", "The indices and the reflectance, at normal incidence, hold well below the gap and above the vibrations, and the polarisability is by Clausius and Mossotti's relation. A single permittivity is a mean over directions, and the single index and the reflectance follow from the mean electronic permittivity. The principal indices are listed lowest first, and the birefringence is their spread.", "Tensors have x along a and y in the plane of a and b, and a Born tensor is that of the atom at its site's listed position, with a row for each direction of the field. An element's sites are numbered in the structure's order.", "The listed frequencies are harmonic, at Γ and transverse, with each degenerate set given once. Stability away from Γ wasn't calculated.", "The remaining notes are on the crystal's structure and ground state.", "The gap in r²SCAN is typically 20 to 30% too narrow, by our tests."], "structure": {"cell": {"a": 14.282, "c": 8.998}, "sites": [["Li", "18f", 0.0316, 0.1483, 0.0831], ["Li", "18f", 0.0455, 0.6045, 0.8872], ["B", "18f", 0.0094, 0.4198, 0.844], ["N", "18f", 0.0292, 0.1566, 0.8537], ["H", "18f", 0.0082, 0.7249, 0.8898], ["H", "18f", 0.0096, 0.5253, 0.2412], ["H", "18f", 0.0141, 0.7568, 0.4412], ["H", "18f", 0.0366, 0.1309, 0.7508], ["H", "18f", 0.0679, 0.4745, 0.946], ["H", "18f", 0.0892, 0.2357, 0.8526]], "relaxed_in": "r²SCAN", "starting_structure": "a calculated one from the Materials Project"}, "values": {"static_permittivity": 4.93, "electronic_permittivity": 2.33, "ionic_permittivity": 2.6, "refractive_index": 1.53, "principal_refractive_indices": [1.521, 1.531, 1.531], "birefringence": 0.01, "reflectance_below_the_gap": 0.044, "electronic_polarisability_Å3_per_formula_unit": 6.48, "static_permittivity_tensor": [[4.96, 0, 0], [0, 4.96, 0], [0, 0, 4.88]], "electronic_permittivity_tensor": [[2.34, 0, 0], [0, 2.34, 0], [0, 0, 2.31]], "born_charges_e": [{"site": "Li1", "mean": 0.93, "tensor": [[0.96, -0.03, 0.01], [0, 0.96, 0.07], [-0.01, 0.1, 0.86]]}, {"site": "Li2", "mean": 0.96, "tensor": [[0.97, -0.19, -0.11], [-0.18, 0.95, -0.08], [-0.09, -0.08, 0.98]]}, {"site": "B", "mean": 0.14, "tensor": [[0.1, -0.09, 0.03], [-0.05, 0.16, -0.05], [0.05, -0.02, 0.17]]}, {"site": "N", "mean": -1.16, "tensor": [[-1.47, 0.07, -0.25], [0.04, -1.02, 0.12], [-0.22, 0.12, -1.01]]}, {"site": "H1", "mean": -0.3, "tensor": [[-0.41, -0.1, -0.14], [-0.09, -0.23, -0.1], [-0.16, -0.12, -0.25]]}, {"site": "H2", "mean": -0.31, "tensor": [[-0.24, 0.14, -0.1], [0.17, -0.38, 0.17], [-0.11, 0.12, -0.3]]}, {"site": "H3", "mean": -0.28, "tensor": [[-0.45, 0, -0.12], [-0.04, -0.15, 0.02], [-0.13, 0.04, -0.24]]}, {"site": "H4", "mean": 0.15, "tensor": [[0.29, -0.01, 0.14], [0.01, 0.21, -0.1], [0.15, -0.1, -0.05]]}, {"site": "H5", "mean": -0.3, "tensor": [[-0.16, -0.03, -0.04], [-0.07, -0.33, -0.13], [-0.06, -0.13, -0.41]]}, {"site": "H6", "mean": 0.16, "tensor": [[0.28, -0.12, 0.05], [-0.13, -0.04, 0.04], [0.02, 0.03, 0.24]]}], "infrared_active_frequencies_cm-1": [95, 121, 139, 154, 172, 193, 200, 223, 231, 248, 254, 282, 301, 311, 314, 325, 346, 348, 367, 380, 389, 417, 418, 432, 434, 470, 483, 484, 510, 511, 659, 668, 718, 742, 1094, 1097, 1148, 1151, 1206, 1209, 1266, 1269, 1339, 1344, 1552, 1565, 2358, 2363, 2397, 2401, 2418, 2423, 2444, 2446, 3421, 3422, 3489, 3490], "permittivity_that_each_adds": [0.09, 0.09, 0.02, 0.0, 0.0, 0.26, 0.0, 0.06, 0.08, 0.37, 0.01, 0.01, 0.03, 0.02, 0.01, 0.01, 0.01, 0.43, 0.11, 0.14, 0.44, 0.01, 0.08, 0.0, 0.02, 0.06, 0.02, 0.01, 0.03, 0.07, 0.01, 0.0, 0.04, 0.0, 0.0, 0.0, 0.0, 0.01, 0.01, 0.0, 0.0, 0.0, 0.0, 0.0, 0.0, 0.0, 0.0, 0.0, 0.01, 0.0, 0.01, 0.0, 0.0, 0.0, 0.0, 0.0, 0.0, 0.0], "other_optical_frequencies_cm-1": [98, 117, 127, 131, 149, 168, 200, 202, 230, 241, 250, 261, 271, 281, 292, 312, 314, 322, 335, 341, 371, 372, 393, 420, 427, 444, 469, 469, 486, 489, 518, 519, 658, 668, 702, 702, 1095, 1099, 1147, 1153, 1206, 1211, 1271, 1275, 1341, 1344, 1545, 1553, 2359, 2360, 2411, 2414, 2415, 2418, 2431, 2450, 3422, 3422, 3490, 3491], "highest_polar_longitudinal_frequency_cm-1": 3490}, "ground_state": {"method": "r²SCAN", "program": "dft", "energy_above_hull_meV_per_atom": 17, "magnetic_order": "none"}, "notes_on_the_results": {"notes": ["Of the 2.60 that the ions add to the mean permittivity, 0.44 comes from the vibration at 389 cm⁻¹ (kinetic energy 47% Li, 28% N and 24% H), 0.43 from that at 348 cm⁻¹ (58% Li, 18% N, 12% B and 11% H) and 0.37 from that at 248 cm⁻¹ (61% Li, 21% B and 17% H). The lowest vibration that adds 0.1 or more is at 193 cm⁻¹ (52% B, 27% H and 15% Li), and adds 0.26. The polar vibrations' mean frequency, weighted by what each adds and taken over inverse squares, is 274 cm⁻¹. That leaves out those under 121 cm⁻¹, which together add only 0.09.", "The lowest optical vibration's kinetic energy is 39% B, 24% Li, 20% H and 17% N, and the highest one's 92% H.", "The structure's symmetry forbids piezoelectricity."], "on_the_method": {"known_error": "In our tests against measurements, in r²SCAN, electronic permittivities of main-group and closed-shell compounds were typically 4% too high (65 crystals), and static ones under 20 were 4% off (85, mostly measured at room temperature), but no tested crystal was molecular or hydrogen-bonded."}}, "run_times": {"this_property": ["r²SCAN DFPT Γ-point phonons, permittivity and Born charges with their ground state (60 atoms, 3×3×3 k-mesh, further k-points of its own for the field's response): 2.3 min on 16 vCPUs (Intel Xeon)."]}}